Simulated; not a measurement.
{"formula": "Ac2MnSnO6", "space_group": "C2/m", "property": "Bader charges", "method": {"name": "r²SCAN+U (U = 1.7 eV on Mn), with Bader's analysis of the density", "program": "our DFT code", "known_error": "In our tests on over 100 crystals, our DFT code's and VASP's mean charges of an element differed by 0.01 e in the median, and by about 0.3 e at most, in perchlorates, where our DFT code's match a calculation with all the electrons."}, "notes": ["A Bader charge is not an oxidation state: in a salt it's usually smaller, and in an alloy it also counts how the atoms share the space.", "Our own script averages the atoms' charges, and gives any maximum of the density on a bond between two like atoms of a non-metal or metalloid to those atoms.", "The values leave out spin–orbit coupling.", "The remaining notes are on the crystal's structure and ground state.", "In our tests on oxides of divalent Mn or Ni, the gap in r²SCAN with a U was mostly too narrow, by up to 1.8 eV.", "r²SCAN+U can choose the wrong magnetic order, or give one to a crystal that really has none."], "structure": {"cell": {"a": 10.119, "b": 5.797, "c": 5.882, "beta": 125.28}, "sites": [["Mn", "2a", 0, 0, 0], ["Ac", "4i", 0.2497, 0, 0.7391], ["Sn", "2d", 0, 0.5, 0.5], ["O", "4i", 0.2579, 0, 0.169], ["O", "8j", 0.0508, 0.2534, 0.3083]], "relaxed_in": "r²SCAN+U (U = 1.7 eV on Mn)", "starting_structure": "a calculated one from the Alexandria database"}, "values": {"mean_charges_e": {"Mn": 1.53, "Ac": 2.28, "Sn": 2.5, "O": -1.43}, "mean_basin_volumes_Å3": {"Mn": 9.3, "Ac": 21.1, "Sn": 9.6, "O": 13.3}}, "ground_state": {"method": "r²SCAN+U", "program": "our DFT code", "energy_above_hull_meV_per_atom": 0, "magnetic_order": "antiferromagnetic"}, "run_times": {"this_property": ["Our DFT code, r²SCAN+U single point with Bader charges (20 atoms, 150 k-points, spin-polarised): 35 s on 16 vCPUs (AMD EPYC)."]}}